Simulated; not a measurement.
{"formula": "Sr2La2CoW2O12", "space_group": "R-3m", "property": "relaxed structure and formation energy", "method": {"name": "r²SCAN+U (U = 2.3 eV on Co and 3 eV on W)", "program": "dft", "known_error": "On oxides and halides with a U in our tests, it missed measured formation enthalpies by 0.03 eV per atom and volumes by 1% on average."}, "notes": ["A learned potential took the relaxation's first steps, and DFT finished it. No distortion of lower symmetry was looked for, except any that an order of spins or orbitals brings, so the crystal may be unstable against one.", "The values with spin–orbit coupling rest on a further run, with no atom moved and the spins started along c. All the others leave it out.", "The hull is built from a list of measured and predicted phases of these elements, in the same method. Most of those were relaxed by a learned potential and then loosely by DFT, which in a few left the potential's cell as it was.", "The energies of the metals with a U, and of O₂, F₂ and Cl₂, each have a shift that is fitted to measured formation enthalpies.", "A label such as O1 counts that element's sites, in the structure's order.", "Our list of phases has no other structure of this formula, so none was compared.", "The formation energy isn't corrected for spin–orbit coupling.", "In our tests on oxides, the gap in r²SCAN with a U missed measured ones by 0.5 eV on average, and was about as often too wide as too narrow.", "r²SCAN+U can choose the wrong magnetic order, or give one to a crystal that really has none."], "caution": "Some of these results are doubtful; see the notes after them.", "values": {"formation_energy_eV_per_atom": -2.899, "energy_above_hull_meV_per_atom": 37, "band_gap_eV": 2.31, "gap_is_direct": false, "least_direct_gap_eV": 2.52, "density_g_per_cm3": 7.37, "volume_Å3_per_atom": 12.71, "magnetic_order": "ferromagnetic", "kind_of_order_is_decided_in_this_method": false, "net_moment_μB_per_formula_unit": 3.0, "band_gap_with_spin_orbit_eV": 2.28, "dimensions_of_bonding": 3, "is_polar": false, "nearest_neighbours_Å": {"W–O": 1.85, "Co–O": 2.03, "Sr–O": 2.6, "La–O": 2.66}, "neighbours": {"Sr": "12 O (3 at 2.60, 6 at 2.82 and 3 at 3.07 Å) [SrO₁₂ anticuboctahedron]", "La": "12 O (3 at 2.66, 3 at 2.68 and 6 at 2.80 Å) [LaO₁₂ cuboctahedron]", "Co": "6 O at 2.03 Å [CoO₆ octahedron, angles 86 to 94°]", "W": "6 O (3 at 1.85 and 3 at 1.99 Å) [WO₆ octahedron, angles 82 to 100°]", "O1": "1 W at 1.99 Å, 1 Co at 2.03 Å (W–O–Co 172°), 3 La (1 at 2.66 and 2 at 2.80 Å) and 1 Sr at 3.07 Å", "O2": "1 W at 1.85 Å, 3 Sr (1 at 2.60 and 2 at 2.82 Å) and 1 La at 2.68 Å"}, "shortest_distances_of_other_pairs_Å": {"La–Co": 3.41, "Sr–W": 3.46, "La–W": 3.47, "Sr–Sr": 3.63, "Sr–Co": 3.63, "La–La": 3.9}, "lowest_mixture_of_other_formulas": [{"formula": "Sr2CoWO6", "space_group": "P2_1/c", "share_of_atoms": 0.526, "formation_energy_eV_per_atom": -2.633, "structure_is_from": "the Materials Project"}, {"formula": "La2WO6", "space_group": "P2_12_12_1", "share_of_atoms": 0.474, "formation_energy_eV_per_atom": -3.272, "structure_is_from": "the Materials Project"}], "energy_above_that_mixture_meV_per_atom": 37}, "structure": {"cell": {"a": 5.587, "c": 26.788}, "sites": [["Sr", "6c", 0, 0, 0.1356], ["La", "6c", 0, 0, 0.2923], ["Co", "3a", 0, 0, 0], ["W", "6c", 0, 0, 0.4222], ["O", "18h", 0.1558, 0.8442, 0.6261], ["O", "18h", 0.1651, 0.8349, 0.212]], "relaxed_in": "r²SCAN+U (U = 2.3 eV on Co and 3 eV on W)", "before_relaxation": {"source": "a calculated one from the Open Quantum Materials Database", "space_group": "R-3m", "cell": {"a": 5.574, "c": 26.632}, "sites": [["Sr", "6c", 0, 0, 0.1343], ["La", "6c", 0, 0, 0.2923], ["Co", "3a", 0, 0, 0], ["W", "6c", 0, 0, 0.4228], ["O", "18h", 0.157, 0.843, 0.6261], ["O", "18h", 0.1631, 0.8369, 0.2112]]}}, "notes_on_the_results": {"notes": ["The lowest orders that were compared lie within 1 meV per magnetic atom of each other, so in this method the crystal would order only below about 10 K, if at all, unless other pairs of spins couple more strongly.", "The formation energy is relative to fcc Sr (ferromagnetic in r²SCAN+U, unlike the real metal; the moments lower it by about 8 meV per atom), double hcp La, Co's fitted energy, W's fitted energy and O₂'s fitted energy.", "The magnetic order is undecided, since the lowest states are too close to rank with confidence.", "The gap depends on the order: in r²SCAN+U and on the same k-points, another state, with opposed spins and no net moment, has a gap that is 0.20 eV wider.", "Occupations of the d shells' natural orbitals, out of 1 for each spin, with U = 2.3 eV on Co and 3 eV on W: Co, majority 1.00, 0.99 × 4 and minority 0.98 × 2, 0.13 × 2, 0.05; W, 0.40 × 2, 0.35 × 2, 0.33 in both spins.", "The electrons with a U may settle in several states, and this is the lowest that a search found in this cell.", "The band gap is indirect, from the zone-boundary point k = (0.5, 0, 0.5) to Γ. Both edges of the gap belong to the minority spin. The least direct gap within one spin lies at the zone-boundary point k = (0.5, 0, 0.5). Here k is in the reciprocal axes of the conventional cell."]}, "run_times": {"relaxation_and_ground_state": ["r²SCAN+U single point, 9 runs: from 6 s (19 atoms, 32 k-points, light settings) to 26 s (19 atoms, 32 k-points, spin-polarised, light settings) on 4 vCPUs (AMD EPYC), summing to 1.9 min.", "r²SCAN+U single point, 5 runs (spin-polarised): from 11 s (19 atoms, 200 k-points) to 73 s (38 atoms, 100 k-points) on 16 vCPUs, summing to 2.3 min.", "r²SCAN+U search for the lowest filling of the orbitals, 2 runs (19 atoms, 16 k-points, spin-polarised, light settings): 6 to 23 s each on 4 vCPUs (AMD EPYC).", "r²SCAN+U relaxation (19 atoms, 32 k-points, spin-polarised, 9 steps): 71 s on 16 vCPUs (AMD EPYC).", "r²SCAN+U single point with band energies, 2 runs (19 atoms, 200 k-points, spin-polarised): 14 s (bands at 9 k-points) and 45 s (bands at 36 k-points) on 16 vCPUs.", "r²SCAN+U+SOC single point with band energies (19 atoms, 36 k-points, bands at 14 k-points): 39 s on 16 vCPUs (AMD EPYC).", "Together these used 92 vCPU-minutes."]}}